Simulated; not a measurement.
{"formula": "HfTe2", "space_group": "P-3m1", "property": "lattice thermal conductivity", "of": {"temperature_K": 300}, "method": {"name": "the phonons' Boltzmann equation with three-phonon, four-phonon and isotope scattering but none by electrons, and wave-like tunnelling between branches, on forces from r²SCAN+rVV10", "program": "The DFT code, phono3py 4.13 and FourPhonon 1.3, with our own scripts for the force constants", "known_error": "In our test on six metals, against the lattice's part in published calculations that have the electrons' scattering, three came within 15% and three were about 2 to 4 times too high, and four carbides and nitrides that we checked for their high values were 4 to 9 times too high."}, "notes": ["The conductivity is a mean over directions, for the perfect lattice as it is at 0 K, whether or not that survives to this temperature.", "The force constants were fitted to the forces in 96 randomly displaced supercells, without the long-range forces of Born charges, which need a gap.", "Across weak bonds the value is the least sure: in three layered crystals, other random supercells moved it by 11 to 24%, and the ratio of the best direction to the worst by up to 37%.", "The strongest bonds set the cubic forces' share, which says little of a loosely held atom.", "The carriers' medians are weighted by the heat that each mode carries, and that of the free path needn't be the product of the other two. These medians follow whichever modes still carry the heat, so more scattering can raise them.", "The carriers' speed along a direction is only its part that way, and the figures that name no direction are of the mean.", "Branches are counted from the lowest at each wavevector.", "The phonons' mesh has 5,733 wavevectors, and a listed mode's share of the heat is that of all its equivalent wavevectors together. The modes nearest Γ also stand for the longer waves that the mesh misses, so their shares, and those of the lowest frequencies, depend on the mesh.", "Tunnelling between branches is in the conductivity, and is left out of the shares of the heat and of the medians. Tunnelling isn't calculated again for any figure in grains, with one isotope or without four-phonon scattering.", "The grains' walls are taken to scatter every phonon.", "The heat capacity and the diffusivity too are the vibrations' alone.", "The supercells' electrons are smeared by 0.2 eV, which weakens any anomaly that comes from the Fermi surface.", "Wavevectors q are in the reciprocal axes of the conventional cell.", "The values leave out spin–orbit coupling."], "caution": "Some of these results are doubtful; see the notes after them.", "structure": {"cell": {"a": 3.977, "c": 6.757}, "sites": [["Hf", "1a", 0, 0, 0], ["Te", "2d", "1/3", "2/3", 0.258]], "relaxed_in": "r²SCAN+rVV10", "starting_structure": "a calculated one from the Materials Project"}, "values": {"conductivity_W_per_m_K": 5.5, "conductivity_by_axis_W_per_m_K": {"a": 7.6, "b": 7.6, "c": 1.3}, "isotopically_pure_conductivity_W_per_m_K": 5.5, "conductivity_in_100_nm_grains_W_per_m_K": 3.4, "lattice_thermal_diffusivity_mm2_per_s": 4.2, "isochoric_heat_capacity_MJ_per_m3_K": 1.31, "heat_carriers": {"median_free_path_nm": 51, "median_speed_km_per_s": 1.6, "median_lifetime_ps": 25, "percent_of_heat_capacity_that_carries_half_the_heat": 2.9}, "heat_carriers_along_the_best_direction": {"median_speed_km_per_s": 1.4, "median_lifetime_ps": 23, "percent_of_heat_capacity_that_carries_half_the_heat": 2.1}, "heat_carriers_along_the_worst_direction": {"median_speed_km_per_s": 0.98, "median_lifetime_ps": 87, "percent_of_heat_capacity_that_carries_half_the_heat": 0.25}, "frequency_below_which_heat_is_carried_cm-1": {"50%": 37, "90%": 103}, "percent_of_heat_by_frequency_cm-1": {"0 to 20": 25, "20 to 40": 31, "40 to 60": 20, "60 to 80": 12, "80 to 100": 2, "100 to 120": 4, "120 to 140": 4, "over 140": 2}, "percent_of_heat_by_branch": {"1": 25, "2": 24, "3": 39, "4": 3, "5": 1, "6": 3, "7 to 9": 4}, "modes_that_carry_the_most_heat": [{"branch": 3, "at": "q = (1/21, 0, 0)", "equivalent_wavevectors": 6, "frequency_cm-1": 15, "speed_km_per_s": 3.2, "lifetime_ps": 190, "percent_of_heat": 3.6}, {"branch": 3, "at": "q = (1/21, 0, 1/13)", "equivalent_wavevectors": 6, "frequency_cm-1": 16, "speed_km_per_s": 3.0, "lifetime_ps": 260, "percent_of_heat": 3.3}, {"branch": 2, "at": "q = (1/21, 0, 0)", "equivalent_wavevectors": 6, "frequency_cm-1": 10, "speed_km_per_s": 2.0, "lifetime_ps": 240, "percent_of_heat": 1.8}, {"branch": 2, "at": "q = (0, 1/21, 1/13)", "equivalent_wavevectors": 6, "frequency_cm-1": 10, "speed_km_per_s": 1.8, "lifetime_ps": 340, "percent_of_heat": 1.7}, {"branch": 3, "at": "q = (0, 1/21, 1/13)", "equivalent_wavevectors": 6, "frequency_cm-1": 17, "speed_km_per_s": 3.0, "lifetime_ps": 100, "percent_of_heat": 1.4}, {"branch": 3, "at": "q = (1/21, 1/21, 1/13)", "equivalent_wavevectors": 12, "frequency_cm-1": 26, "speed_km_per_s": 2.9, "lifetime_ps": 46, "percent_of_heat": 1.0}, {"branch": 1, "at": "q = (0, 1/21, 1/13)", "equivalent_wavevectors": 6, "frequency_cm-1": 9, "speed_km_per_s": 1.5, "lifetime_ps": 220, "percent_of_heat": 0.7}, {"branch": 3, "at": "q = (1/21, 0, 2/13)", "equivalent_wavevectors": 6, "frequency_cm-1": 19, "speed_km_per_s": 2.1, "lifetime_ps": 120, "percent_of_heat": 0.7}], "heat_capacity_weighted_anharmonic_linewidth_percent_of_frequency": 1.7, "cubic_forces_at_classical_thermal_displacements_percent_of_harmonic": 18, "four_phonon_percent_of_heat_carrying_phonons_scattering": 6, "tunnelling_percent_of_conductivity": 1}, "ground_state": {"method": "r²SCAN+rVV10", "program": "dft", "energy_above_hull_meV_per_atom": 0, "magnetic_order": "none"}, "notes_on_the_results": {"notes": ["In r²SCAN+rVV10 the crystal has no gap, or one of under 0.1 eV. Heat that electrons carry, which is most of a good metal's, is left out, and so is their scattering of phonons. In our test, InAs, InSb and black phosphorus, whose calculated gaps are under 0.1 eV, came within 13% of their measured conductivities. Cu, TiC and θ-TaN came within 15% of the lattice's part in published calculations that have that scattering, but W was 4 times as high. Al was about 2 to 3.5 times as high as published even without it.", "The conductivity would be 7% higher without four-phonon scattering, and 9% lower in the relaxation-time approximation.", "Our own correction for the longest sound waves, which phono3py's mesh samples poorly, gives 6% of the conductivity.", "A separate calculation of its harmonic spectrum, by frozen waves, found no imaginary mode at its own wavevectors.", "The remaining notes are on the crystal's structure and ground state.", "Spin–orbit coupling takes the ground state's density of states at the Fermi level from 0.12 to 0.21 per eV per atom."]}, "run_times": {"this_property": ["Drawing of randomly displaced supercells: 1 s on 4 vCPUs (Intel Xeon).", "r²SCAN+rVV10 single point, 100 runs: from 18 s (18 atoms, 36 k-points) to 3.9 min (30 atoms, 54 k-points) on 16 vCPUs, summing to 84 min.", "phono3py and FourPhonon, phonon Boltzmann transport with three-phonon scattering and randomly sampled four-phonon processes, after a fit of force constants to given forces (3 atoms, 5,733 three-phonon q-points): 5.0 min on 16 vCPUs (AMD EPYC).", "Together these used 24 vCPU-hours."]}}